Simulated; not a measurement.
{"molecule": "TiF4", "what": "How titanium tetrafluoride ionises, takes up an electron and breaks into ions, in the gas", "formula": "F4Ti", "about": "Each species is calculated as one molecule in vacuum, in its lowest form found. Molecules are chosen to fill series, and some have never been made.", "series": ["The ions of MF4, in the gas", "The ions of TiF3X, in the gas", "The ions of TiX4, in the gas", "The ions of TiH₄₋ₙFₙ, in the gas", "The ions of TiMe₄₋ₙFₙ, in the gas", "The ions of TiFₙ, in the gas", "The ions of TiF₄₋ₙClₙ, in the gas", "The ions of TiF₄₋ₙ(NH2)ₙ, in the gas", "The ions of TiF₄₋ₙ(NMe2)ₙ, in the gas", "The ions of TiF₄₋ₙ(OH)ₙ, in the gas", "Ions by the loss of F from MF4, in the gas", "Ions by the loss of F from TiF3X, in the gas", "Ions by the loss of X from TiF3X, in the gas", "Ions by the loss of X from TiX4, in the gas", "Ions by the loss of F from TiH₄₋ₙFₙ, in the gas", "Ions by the loss of F from TiFₙ, in the gas", "Ions by the loss of F from TiF₄₋ₙClₙ, in the gas", "Ions by the loss of F from TiF₄₋ₙ(NMe2)ₙ, in the gas", "Ions by the loss of F from TiF₄₋ₙ(OH)ₙ, in the gas"], "method": {"program": "PySCF 2.15.1, with density fitting. Our own code converges most of its orbitals, by direct minimisation, moves the atoms, and does some of its sums in a faster order.", "structures": "Relaxed in ωB97X-D3(BJ) and def2-TZVP (def2-SVP on C and H past 12 atoms), with core potentials beyond Kr, and with diffuse s and p functions for an anion. Differences of its forces gave the harmonic vibrations. Hirshfeld's charges and spins rest on spherical, spin-restricted Hartree–Fock atoms in their ground configurations, with fractional fillings.", "search": "A neutral's shapes, conformers and spins were searched with the learned potential OrbMol-v2, and then with DFT. Each ion was relaxed in its likely spins, first in def2-SVP, from the neutral's structure, from forms that the potential proposed and, with up to 8 atoms, from stretched and bent ones. It's the lowest form that any start reached, even if its bonds changed. Other isomers weren't searched for, and may lie lower.", "energies": "Differences of single points on those structures, with all electrons and scalar relativity (X2C), in x2c-TZVPPall with diffuse s, p and d functions (on H, x2c-TZVPall with a diffuse s). Each electronic state is the lowest found in ωB97X-D3(BJ), and the other methods start from it. Open shells are unrestricted, and so is a singlet where that was found to lower it. The main method is ωB97M-V, whose VV10 term is added after convergence, and B2GP-PLYP is a double hybrid. Each species has the spin that is lowest in ωB97M-V, unless all three other functionals put another lower. PBE0, and r²SCAN more so, tend to spread a hole or an extra electron too widely, which makes such ions too stable. An anion counts only if it holds its electron, in ωB97M-V and at its own structure, since the energy of one that doesn't depends on the basis.", "CCSD(T)": "On BHandHLYP's determinant of the same state, in x2c-QZVPPall with diffuse s to f functions (on H, x2c-TZVPPall with diffuse s and p). The empty orbitals are cut to the natural ones with fillings over about 10⁻⁴, and MP2 adds the rest. The valence is correlated, with the outer core of groups 1 to 12 and the filled d shell of groups 13 and 14. It isn't extrapolated to a complete basis.", "shared_terms": "Every method's value includes the same spin–orbit shift, from two-component X2C with Boettger's screening, in a split-valence basis, with 30% exact and 70% non-collinear Slater exchange, whose spin part is scaled where a transition metal's spin would otherwise change. In tests that scaling itself lowered a state by up to 0.14 eV (2% of an ionisation energy), and which states had it isn't recorded. The shift can also miss much of a degenerate level's lowering, which matters most in small radicals of heavy metals. Adiabatic values and thresholds are for 0 K, with the same unscaled zero-point energies. Vertical ones have none. An affinity is positive where the anion lies below the neutral.", "neutrals_whose_search_was_refined_in_PBE0-D3(BJ)_in_dft": ["TiF4", "TiF3"]}, "checks_against_measurements": ["On 24 measured vertical ionisation energies of transition metals' compounds (d⁰ and d¹⁰ halides and oxides, metallocenes and two carbonyls), ωB97M-V is off by a mean of 0.22 eV (2.3%), which passes the limit of 5% that was set beforehand, as do its trends. Its mean signed error is -0.7%, and its largest is 0.64 eV. Its differences between related molecules are 32% off, and 27 of the 30 that are clearly not zero have the right sign. The other methods' mean errors are PBE0-D3(BJ) 3.5% on 24, r²SCAN-D4 4.2% on 24, B2GP-PLYP-D3(BJ) 4.2% on 24, CCSD(T) 1.6% on 16.", "On 23 measured adiabatic ionisation energies of transition metals' compounds (small oxides, carbonyls, Cp compounds and three monofluorides), ωB97M-V is off by a mean of 0.22 eV (2.9%), which passes the limit of 5% that was set beforehand, as do its trends. It had no case like this one, so this counts as unchecked.", "On 36 measured adiabatic electron affinities of transition metals' compounds (mostly oxides and carbonyls, with only two halides), ωB97M-V is off by a mean of 0.20 eV (9.8%), which passes the limit of 12% that was set beforehand, as do its trends. It had no case like this one, so this counts as unchecked.", "On 14 measured vertical detachment energies (two thirds of them of metal halides' closed-shell anions), ωB97M-V is off by a mean of 0.13 eV (2.7%), but that is too few to judge. It gave no value for 1 more. Its mean signed error is -2.0%, and its largest is 0.22 eV. Its differences between related molecules are 17% off, and 5 of the 5 that are clearly not zero have the right sign. The other methods' mean errors are PBE0-D3(BJ) 11.1% on 14, r²SCAN-D4 15.0% on 14, B2GP-PLYP-D3(BJ) 5.4% on 14, CCSD(T) 1.2% on 14.", "On 16 measured thresholds of dissociative ionisation (of halomethanes, three hydrides and three carbonyls), ωB97M-V is off by a mean of 0.25 eV (2.1%), which passes the limit of 3% that was set beforehand, as do its trends. It had no case like this one, so this counts as unchecked.", "Vertical affinities and the other thresholds have no check of their own."], "check_of_the_search": "120 of these molecules, of up to 25 atoms, were drawn at random and calculated again from other starts, with twice the search. Of 63 main-group ones, 59 kept their ionisation energies and adiabatic affinity within 0.05 eV (about 0.5% of an ionisation energy), and in 1 a value changed by over 0.2 eV or only one search found the ion. Of 57 with a transition metal, 54 kept their ionisation energies and adiabatic affinity within 0.05 eV (about 0.5% of an ionisation energy), and in none a value changed by over 0.2 eV or only one search found the ion.", "check_in_a_second_code": "Psi4 1.11 repeated ωB97M-V's single points for 56 small molecules drawn at random, from its own first guess and with no search for the electronic state. Of 99 adiabatic ionisation energies and affinities, 88 agree within 0.02 eV (about 0.2% of an ionisation energy, or 1% of an affinity), and 9 differ by over 0.1 eV. In 8 of those Psi4's total energies are the higher, as they would be if it stopped in a higher state. The median difference is 0.3 meV. ", "doubts": ["Some of these results are doubtful; see the notes after them."], "ionisation": {"vertical_ionisation_energy": {"eV": {"ωB97M-V": 15.35, "PBE0-D3(BJ)": 14.92, "r²SCAN-D4": 14.33, "B2GP-PLYP-D3(BJ)": 15.38, "CCSD(T)": 15.54}, "agreement": "They agree on its sign, and span 1.21 eV (8% of ωB97M-V's).", "of_which_eV": {"spin–orbit": 0.0}}, "adiabatic_ionisation_energy": {"eV": {"ωB97M-V": 14.38, "PBE0-D3(BJ)": 14.31, "r²SCAN-D4": 14.32, "B2GP-PLYP-D3(BJ)": 14.41, "CCSD(T)": 14.47}, "agreement": "They agree on its sign, and span 0.16 eV (1% of ωB97M-V's).", "of_which_eV": {"zero-point": -0.04, "spin–orbit": 0.0}}, "the_ion's_relaxation_from_the_neutral's_structure_in_ωB97M-V_eV": -0.93, "the_orbital_that_is_emptied_in_ωB97M-V": {"percent_on": {"F 2p": 100}, "rms_radius_Å": 1.8, "without_that_electron_it_is_a": "doublet"}}, "attachment": {"vertical_electron_affinity": {"eV": {"ωB97M-V": 0.69, "PBE0-D3(BJ)": 0.59, "r²SCAN-D4": 0.4, "B2GP-PLYP-D3(BJ)": 0.59, "CCSD(T)": 0.62}, "agreement": "They agree on its sign, and span 0.29 eV (42% of ωB97M-V's).", "of_which_eV": {"spin–orbit": 0.0}}, "adiabatic_electron_affinity": {"eV": {"ωB97M-V": 1.76, "PBE0-D3(BJ)": 1.57, "r²SCAN-D4": 1.15, "B2GP-PLYP-D3(BJ)": 1.63, "CCSD(T)": 1.65}, "agreement": "They agree on its sign, and span 0.61 eV (35% of ωB97M-V's).", "of_which_eV": {"zero-point": 0.06, "spin–orbit": 0.0}}, "anion's_vertical_detachment_energy": {"eV": {"ωB97M-V": 2.74, "PBE0-D3(BJ)": 2.58, "r²SCAN-D4": 2.02, "B2GP-PLYP-D3(BJ)": 2.57, "CCSD(T)": 2.64}, "agreement": "They agree on its sign, and span 0.72 eV (26% of ωB97M-V's).", "of_which_eV": {"spin–orbit": 0.0}}, "the_ion's_relaxation_from_the_neutral's_structure_in_ωB97M-V_eV": -1.01, "the_extra_electron's_orbital_in_the_relaxed_anion_in_ωB97M-V": {"percent_on": {"Ti 3d": 73, "F 2p": 14, "beyond the free atoms' filled and partly filled shells": 10}, "rms_radius_Å": 1.1, "without_that_electron_it_is_a": "singlet"}}, "breaking": {"a_threshold_is": "The least energy that an electron has to bring, for two parts at rest in their lowest forms. An ion can appear later than that, since no barrier or rate of breaking is calculated, and attachment happens only at the molecule's resonances, which aren't calculated either. A negative threshold means that the step gives out energy. To break a bond into neutrals or an ion pair, an electron usually has to excite the molecule first, which can take several eV more than the energy given. Only the breaks that are listed were calculated, and another, such as one within a ligand or the loss of H2 or HX, may need less.", "breaks": [{"parts": [{"species": "TiF3", "name": "titanium trifluoride", "spins": {"TiF3": "doublet", "TiF3⁺": "singlet", "TiF3⁻": "singlet"}, "in_ωB97M-V_eV": {"adiabatic ionisation energy": 9.47, "adiabatic electron affinity": 1.07}}, {"species": "F", "name": "fluorine atom", "spins": {"F": "doublet", "F⁺": "triplet", "F⁻": "singlet"}, "in_ωB97M-V_eV": {"adiabatic ionisation energy": 17.43, "adiabatic electron affinity": 3.34}}], "thresholds": [{"bond dissociation energy at 0 K": "TiF4 → TiF3 + F", "eV": {"ωB97M-V": 5.57, "PBE0-D3(BJ)": 5.59, "r²SCAN-D4": 6.01, "B2GP-PLYP-D3(BJ)": 5.71, "CCSD(T)": 5.76}, "agreement": "They agree on its sign, and span 0.44 eV (8% of ωB97M-V's).", "of_which_eV": {"zero-point": -0.1, "spin–orbit": 0.0}}, {"dissociative ionisation": "e⁻ + TiF4 → TiF3⁺ + F + 2 e⁻", "eV": {"ωB97M-V": 15.04, "PBE0-D3(BJ)": 14.96, "r²SCAN-D4": 15.06, "B2GP-PLYP-D3(BJ)": 15.06, "CCSD(T)": 15.17}, "agreement": "They agree on its sign, and span 0.21 eV (1% of ωB97M-V's).", "of_which_eV": {"zero-point": -0.06, "spin–orbit": 0.0}, "dissociation_energy_of_TiF4⁺_into_these_in_ωB97M-V_eV": 0.66}, {"dissociative ionisation": "e⁻ + TiF4 → TiF3 + F⁺ + 2 e⁻", "eV": {"ωB97M-V": 23.0, "PBE0-D3(BJ)": 23.02, "r²SCAN-D4": 23.54, "B2GP-PLYP-D3(BJ)": 23.08, "CCSD(T)": 23.09}, "agreement": "They agree on its sign, and span 0.54 eV (2% of ωB97M-V's).", "of_which_eV": {"zero-point": -0.1, "spin–orbit": 0.0}, "dissociation_energy_of_TiF4⁺_into_these_in_ωB97M-V_eV": 8.62}, {"dissociative attachment": "e⁻ + TiF4 → TiF3⁻ + F", "eV": {"ωB97M-V": 4.51, "PBE0-D3(BJ)": 4.7, "r²SCAN-D4": 5.16, "B2GP-PLYP-D3(BJ)": 4.79, "CCSD(T)": 4.78}, "agreement": "They agree on its sign, and span 0.65 eV (14% of ωB97M-V's).", "of_which_eV": {"zero-point": -0.14, "spin–orbit": -0.01}, "dissociation_energy_of_TiF4⁻_into_these_in_ωB97M-V_eV": 6.26}, {"dissociative attachment": "e⁻ + TiF4 → TiF3 + F⁻", "eV": {"ωB97M-V": 2.24, "PBE0-D3(BJ)": 2.37, "r²SCAN-D4": 2.73, "B2GP-PLYP-D3(BJ)": 2.35, "CCSD(T)": 2.42}, "agreement": "They agree on its sign, and span 0.49 eV (22% of ωB97M-V's).", "of_which_eV": {"zero-point": -0.1, "spin–orbit": 0.0}, "dissociation_energy_of_TiF4⁻_into_these_in_ωB97M-V_eV": 3.99}, {"ion pair": "e⁻ + TiF4 → TiF3⁺ + F⁻ + e⁻", "eV": {"ωB97M-V": 11.7, "PBE0-D3(BJ)": 11.74, "r²SCAN-D4": 11.78, "B2GP-PLYP-D3(BJ)": 11.71, "CCSD(T)": 11.82}, "agreement": "They agree on its sign, and span 0.12 eV (1% of ωB97M-V's).", "of_which_eV": {"zero-point": -0.06, "spin–orbit": 0.0}}]}], "notes": ["In ωB97M-V the lowest dissociative ionisation here is e⁻ + TiF4 → TiF3⁺ + F + 2 e⁻, at 15.04 eV. It's the lowest in the other methods too.", "In ωB97M-V the lowest dissociative attachment here is e⁻ + TiF4 → TiF3 + F⁻, at 2.24 eV. It's the lowest in the other methods too."]}, "structures": [{"species": "TiF4", "spin": "singlet", "in_ωB97X-D3(BJ)": {"parts": [{"part": "Ti", "count": 1, "Hirshfeld_charge_e": 0.84}, {"part": "F", "count": 4, "distances_Å": {"Ti–F": 1.744}, "Hirshfeld_charge_e": -0.21}], "angles_degrees": {"F–Ti–F": [109, 110]}, "zero_point_energy_eV": 0.261, "harmonic_wavenumbers_cm⁻¹": "189 194 220 224 224 731 808 808 809", "atoms_Å": "Ti 0.000 0.000 0.000; F 1.262 -0.965 -0.719; F 0.550 1.647 0.157; F -0.393 -0.632 1.577; F -1.418 -0.047 -1.015"}}, {"species": "TiF4⁺", "spin": "doublet", "⟨S²⟩_in_ωB97M-V": 0.75, "starts_relaxed": {"by the learned potential": 20, "by DFT": 9}, "in_ωB97X-D3(BJ)": {"parts": [{"part": "Ti", "count": 1, "Hirshfeld_charge_e": 1.06, "Hirshfeld_spin": 0.01}, {"part": "F", "count": 3, "distances_Å": {"Ti–F": 1.698}, "Hirshfeld_charge_e": -0.11, "Hirshfeld_spin": 0.02}, {"part": "F", "count": 1, "distances_Å": {"Ti–F": 2.21}, "Hirshfeld_charge_e": 0.27, "Hirshfeld_spin": 0.98}], "angles_degrees": {"F–Ti–F": [94, 108, 114, 115]}, "zero_point_energy_eV": 0.221, "harmonic_wavenumbers_cm⁻¹": "50 61 126 204 212 284 814 902 909", "atoms_Å": "Ti 0.000 0.000 0.000; F 0.967 -0.874 -1.089; F 0.344 1.658 0.086; F -0.233 -0.746 1.505; F -1.844 -0.246 -1.193"}}, {"species": "TiF4⁻", "spin": "doublet", "⟨S²⟩_in_ωB97M-V": 0.75, "starts_relaxed": {"by the learned potential": 20, "by DFT": 8}, "in_ωB97X-D3(BJ)": {"parts": [{"part": "Ti", "count": 1, "Hirshfeld_charge_e": 0.46, "Hirshfeld_spin": 0.91}, {"part": "F", "count": 4, "distances_Å": {"Ti–F": 1.865}, "Hirshfeld_charge_e": -0.36, "Hirshfeld_spin": 0.02}], "angles_degrees": {"F–Ti–F": [103, 123]}, "zero_point_energy_eV": 0.199, "harmonic_wavenumbers_cm⁻¹": "119 154 174 192 194 550 576 624 625", "atoms_Å": "Ti 0.000 0.000 0.000; F 1.333 -0.896 -0.949; F 0.739 1.690 0.285; F -0.546 -0.516 1.708; F -1.523 -0.283 -1.040"}}], "notes_on_the_results": {"doubts": ["CCSD(T) is unsure, since its triples move it by 0.69 eV for the anion's vertical detachment energy.", "In the reference determinant of CCSD(T), TiF3⁻ is a mixture of spins (⟨S²⟩ is 0.57, against 0.00 for a pure singlet), which makes CCSD(T) less sure."]}, "run_times": ["ωB97X-D3(BJ) relaxations of a neutral species, with its vibrations, and its single points in four functionals and with spin–orbit coupling, and its ions at that structure, its Hartree–Fock orbitals and its dipole in small fields, in PySCF, 3 runs (1 to 5 atoms): 14 to 667 s each on 4 vCPUs (AMD EPYC).", "CCSD(T) in a quadruple-zeta basis, in PySCF, 12 runs (4 to 5 atoms): 42 to 944 s each on 16 vCPUs (AMD EPYC, Intel Xeon).", "search over the ions' shapes, conformers and spins, with the learned potential OrbMol-v2, 2 runs (4 to 5 atoms): 18 s each on 4 vCPUs (AMD EPYC).", "ωB97X-D3(BJ) relaxations of a cation, with its vibrations, and its single points in four functionals and with spin–orbit coupling, in PySCF, 3 runs (1 to 5 atoms): 10 to 515 s each on 4 vCPUs (AMD EPYC).", "ωB97X-D3(BJ) relaxations of an anion, with its vibrations, and its single points in four functionals and with spin–orbit coupling, in PySCF, 3 runs (1 to 5 atoms): 13 to 554 s each on 4 vCPUs (AMD EPYC).", "CCSD(T) in a quadruple-zeta basis, in PySCF, 3 runs (1 atoms): 7 to 8 s each on 4 vCPUs (AMD EPYC)."]}